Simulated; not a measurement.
{"formula": "BaAgGaGe2", "space_group": "I-4m2", "property": "orbital make-up of the electronic states", "method": {"name": "r²SCAN, with Löwdin's projections of the states", "program": "our DFT code", "known_error": "In our tests on 61 crystals, our DFT code and VASP agreed within 0.05 eV on a centre and 1 point on a share nine times in ten, but another choice of orbitals often changes a share by 10 to 60% of itself, and typically moves a centre by 0.1 eV, or by 0.3 for an early metal's d and 0.7 for a metal's p."}, "notes": ["Our DFT code projects the states on free atoms' orbitals, made orthogonal by Löwdin's method, and our own script averages over energy, so counts and shares are approximate.", "A shell's centre is the mean energy of the middle 80% of its filled states, over all its element's atoms, and its marks are the means around their 10% and 90% points. Its count includes its share of the bonds, so a formally empty shell has one too.", "Energies are from the Fermi level, and states are counted down to −12 eV, or −17 for Ba 5p, Ga 4s, Ga 4p, Ge 4s and Ge 4p. A shell may have gaps between its marks, so its centre is a mean and needn't be a level. Weight in a distant band can pull a mark far out, and the centre too.", "Densities of states are of both spins, and are converged to about 5%, except beside narrow peaks and in dips. Those at the Fermi level are averaged over about 0.1 eV, so beside a steep edge they take in its tail.", "The rest of the states lies in shells that aren't named, such as most elements' outer s, or in no orbital, as between the atoms. Most metals' empty p shells aren't projected on, so their neighbours' counts and shares take in part of that weight.", "The empty d shell of Ba is projected on for the shares, and not for the counts.", "The d shell of Ba is wide enough to take in part of the neighbours' states, so its weight at the Fermi level can be too high.", "These states are calculated without spin–orbit coupling, which would split Ba 5p."], "structure": {"cell": {"a": 4.643, "c": 10.618}, "sites": [["Ba", "2a", 0, 0, 0], ["Ag", "2c", 0, 0.5, 0.25], ["Ga", "2d", 0, 0.5, 0.75], ["Ge", "4e", 0, 0, 0.3802]], "relaxed_in": "r²SCAN", "starting_structure": "a calculated one from the Alexandria database"}, "values": {"filled_shells": {"Ba 5p": {"electrons_per_atom": 6.0, "centre_eV": -13.86, "lower_mark_eV": -14.0, "upper_mark_eV": -12.8}, "Ag 4d": {"electrons_per_atom": 9.8, "centre_eV": -5.18, "lower_mark_eV": -5.8, "upper_mark_eV": -4.1}, "Ga 4s": {"electrons_per_atom": 1.3, "centre_eV": -6.33, "lower_mark_eV": -10.1, "upper_mark_eV": -1.7}, "Ga 4p": {"electrons_per_atom": 2.1, "centre_eV": -4.18, "lower_mark_eV": -10.3, "upper_mark_eV": -1.1}, "Ge 4s": {"electrons_per_atom": 1.5, "centre_eV": -8.78, "lower_mark_eV": -10.6, "upper_mark_eV": -3.5}, "Ge 4p": {"electrons_per_atom": 3.2, "centre_eV": -3.06, "lower_mark_eV": -7.4, "upper_mark_eV": -0.8}}, "states_at_the_fermi_level_per_eV_per_atom": 0.2, "mean_states_per_eV_per_atom_in_ranges_from_the_fermi_level": {"−1.5 to 0 eV": 0.39, "−0.3 to 0 eV": 0.25, "0 to 0.3 eV": 0.22, "0 to 1.5 eV": 0.36}, "shares_at_the_fermi_level_percent": {"Ge 4p": 45, "Ba 5d": 15, "Ga 4p": 11, "Ga 4s": 9, "Ge 4s": 5, "Ag 4d": 5, "the rest": 10}, "states_at_the_fermi_level_per_eV_per_atom_of_its_element": {"Ba 5d": 0.15, "Ag 4d": 0.044, "Ga 4s": 0.084, "Ga 4p": 0.11, "Ge 4s": 0.024, "Ge 4p": 0.22}}, "ground_state": {"method": "r²SCAN", "program": "our DFT code", "energy_above_hull_meV_per_atom": 45, "magnetic_order": "none"}, "notes_on_the_results": {"notes": ["Within 1.5 eV of the Fermi level the density of states, per eV and atom and averaged over about 0.1 eV, is highest (0.60) at −1.35 eV. It stays above half of that from −1.58 to −0.58 eV, which reaches beyond those 1.5 eV. Within 1.5 eV of the Fermi level it is lowest (0.19) at +0.05 eV."]}, "run_times": {"this_property": ["Our DFT code, r²SCAN single point with density of states, 2 runs (5 atoms, 8×8×8 k-mesh, 16×16×16 k-mesh for the density of states): 52 to 61 s each on 4 vCPUs (AMD EPYC).", "Of these, the runs added for the analysis of the shells (methods run: r²SCAN) used 3.5 vCPU-minutes.", "Of these, the runs added for the analysis of the Fermi level (methods run: r²SCAN) used 4.1 vCPU-minutes.", "A calculation may also rest on runs that weren't added for it."]}}